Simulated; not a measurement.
{"formula": "MgTi2O5", "space_group": "Cmcm", "property": "relaxed structure and ground state", "method": {"name": "rev-vdW-DF2", "program": "VASP 6.6.1", "in_general": "The crystal is relaxed with density functional theory in VASP, a plane-wave PAW code, using rev-vdW-DF2, a nonlocal van der Waals functional, with spin. DFT starts from a learned potential's guess (PET-MAD or PET-OMat) where that lies near the starting structure, and from the starting structure too where the guess goes far. A few collinear magnetic orders are tried wherever a moment survives, and the relaxation keeps the starting symmetry unless such an order lowers it. All this is at 0 K, for perfectly ordered crystals, without zero-point energy, spin–orbit coupling or a Hubbard U. VASP gives the energies, forces and stresses, and our own optimiser moves the atoms and the cell, with the stress corrected for the finite cutoff.", "caveats": ["Real samples have Mg and Ti partly exchanged. This is the fully ordered structure."]}, "values": {"volume_Å3_per_atom": 11.46, "density_g_per_cm3": 3.62, "formation_energy_eV_per_atom": -3.175, "band_gap_eV": 2.82, "least_direct_gap_eV": 2.85, "magnetic_order": "none"}, "structure": {"cell": {"a": 3.737, "b": 9.758, "c": 10.056}, "sites": [["Mg", "4c", 0, 0.1962, 0.25], ["Ti", "8f", 0, 0.1326, 0.5671], ["O", "4c", 0, 0.7835, 0.25], ["O", "8f", 0, 0.0465, 0.1132], ["O", "8f", 0, 0.3141, 0.0618]], "relaxed_in": "rev-vdW-DF2", "starting_structure": "a calculated one from the Materials Project", "before_relaxation": {"space_group": "Cmcm", "cell": {"a": 3.741, "b": 9.735, "c": 10.001}, "sites": [["Mg", "4c", 0, 0.1964, 0.25], ["Ti", "8f", 0, 0.1333, 0.5667], ["O", "4c", 0, 0.7832, 0.25], ["O", "8f", 0, 0.0469, 0.1132], ["O", "8f", 0, 0.3134, 0.0621]]}}, "notes_on_the_results": {"notes": ["Relaxed MgTi₂O₅: space group Cmcm, 16 atoms in the primitive cell, 11.46 Å³ per atom, 3.62 g/cm³", "Neighbours: Mg has 6 O (2 at 2.01, 2 at 2.05 and 2 at 2.21 Å). Ti has 6 O at 1.81 to 2.19 Å [TiO₆ octahedron, uneven bonds, angles 77 to 105°]. O1 has 2 Ti at 2.01 Å and 2 Mg at 2.05 Å. O2 has 2 Ti at 1.81 and 2.00 Å and 1 Mg at 2.01 Å. O3 has 3 Ti (2 at 1.94 and 1 at 2.19 Å, the nearest two 149° apart) and 1 Mg at 2.21 Å. The shortest Ti–Ti distance is 2.92 Å, Mg–Ti 3.11 Å and Mg–Mg 3.74 Å.", "Formation energy: −3.175 eV per atom, from hcp Mg (space group P6_3/mmc), ω-Ti (space group P6/mmm; rev-vdW-DF2 puts this form 11 meV per atom lower than hcp Ti) and O₂ molecules.", "Magnetism: no moments survive from a start with parallel spins.", "Band gap (rev-vdW-DF2): 2.82 eV, indirect, from Γ to the zone-boundary point k = (0, 1, 0). The least direct gap is 2.85 eV, at Γ. Here k is in the reciprocal axes of the conventional cell."]}, "run_times": {"this_calculation": ["VASP, rev-vdW-DF2 single point, 2 runs (16 atoms): 52 s (24 k-points, spin-polarised, light settings) and 71 s (108 k-points) on 32 vCPUs (Intel Xeon).", "The learned potential PET-OMat, finite-difference Hessian to precondition DFT's relaxation (16 atoms): 9 s on 4 vCPUs (Intel Xeon).", "VASP, rev-vdW-DF2 relaxation (16 atoms, 24 k-points, 3 steps): 1.8 min on 32 vCPUs (AMD EPYC).", "VASP, rev-vdW-DF2 single point with band energies (16 atoms, 48 k-points, bands at 93 k-points): 3.0 min on 32 vCPUs (Intel Xeon).", "Together these used 3.7 vCPU-hours."]}}